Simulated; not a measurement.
{"formula": "RhIr", "space_group": "C2/m", "property": "Mössbauer parameters", "of": {"nucleus": "193Ir"}, "method": {"name": "r²SCAN", "program": "dft", "known_error": "These runs use's own PAW data, which differ from the ground state's."}, "notes": ["Spin–orbit coupling is left out, which can move the gradients at and beside Ir. In our tests it moved some heavy elements' by next to nothing, and Bi's in Bi₂Se₃ by over half."], "caution": "The crystal's structure or ground state is in some doubt; see the notes after the results.", "structure": {"cell": {"a": 9.953, "b": 2.715, "c": 4.7, "beta": 118.11}, "sites": [["Rh", "4i", 0.1233, 0, 0.4561], ["Ir", "4i", 0.3733, 0, 0.0392]], "relaxed_in": "r²SCAN", "starting_structure": "a calculated one from the Alexandria database"}, "values": {"sites": {"Ir": {"isomer_shift_mm_per_s": 0.39, "quadrupole_splitting_mm_per_s": 0.3, "Vzz_1e21_V_per_m2": 1.85, "asymmetry": 0.58, "Vzz_axis": "towards a neighbouring Rh"}}}, "ground_state": {"method": "r²SCAN", "program": "dft", "energy_above_hull_meV_per_atom": 62, "magnetic_order": "none"}, "notes_on_the_results": {"notes": ["The parameters are for atoms at rest. Velocities are for the γ ray of 73 keV. The splitting has the sign of eQVzz, for the ground level's tabulated quadrupole moment Q of +751 mb (Stone, IAEA, INDC(NDS)-0833, 2021).", "By Löwdin's projections in the DFT code, Ir's d orbitals hold 7.83 electrons, and dxy + dx²−y² − (dxz + dyz)/2 − dz² is −0.01, with z along the axis of Vzz. These counts move charge from anions to cations, so they compare only between sites with like neighbours, and to about 0.03 electron. A positive imbalance makes Vzz more positive, but uneven p orbitals, which aren't counted, often outweigh it.", "The isomer shift is against Ir metal, from the density at the nucleus by a straight line that is fitted to the measured shifts of 7 sites. So few sites make the known error itself unsure, and five of them are complex ions, which we calculated in salts of our own choice.", "The remaining notes are on the crystal's structure and ground state.", "Another structure of this formula, one from the Materials Project in space group R-3m, lies 60 meV per atom below the crystal."]}, "run_times": {"this_property": ["r²SCAN single point with electric field gradients (4 atoms, 18,432 k-points): 91 s on 16 vCPUs (Intel Xeon).", "r²SCAN single point with electric field gradients on a coarser k-mesh as a check (4 atoms, 7,500 k-points): 5.1 min on 4 vCPUs (Intel Xeon).", "r²SCAN single point (4 atoms, 3,840 k-points): 15 s on 16 vCPUs (AMD EPYC).", "Together these used 49 vCPU-minutes."]}}